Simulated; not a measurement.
{"formula": "Ba5Ag2", "space_group": "C2/c", "property": "surface energy and work function", "of": {"face": "(1 1 0)", "termination": "Ba, with BaAg at 1.37 Å beneath it as cut"}, "method": {"name": "r²SCAN on a slab", "program": "dft", "known_error": "In our r²SCAN tests on four faces of Fe and Ni, work functions were 0.25 to 1.0 eV too low, and Fe's mean surface energy matched measurement; other magnets' are untested."}, "notes": ["The slab was started in the crystal's magnetic order, and no other was tried at the face.", "The surface stress is rough: in our test on one face of a metal, it went from 0.8 to 1.9 N/m with the mesh and the thickness.", "The cut parts a slightly buckled plane of atoms, and a face that ends in the whole plane can have very different values.", "The cut breaks 7.6 Ba–Ba (4.30 to 4.44 Å) and 6.5 Ba–Ag (3.45 to 3.91 Å) bonds per nm², for the two new faces together.", "The slab is bare and stoichiometric. A learned potential (PET-OMat) chose its cut and starting positions, from which r²SCAN relaxed it, with its middle held. A reconstruction may have been missed, and no other thickness was tried.", "The remaining notes are on the crystal's structure and ground state.", "r²SCAN can give a metal moments that are too large, or that the real one lacks, and can choose the wrong order."], "caution": "The crystal's structure or ground state is in some doubt; see the notes after the results.", "values": {"surface_energy_J_per_m2": 0.42, "work_function_eV": 2.3, "tensile_surface_stress_averaged_over_directions_N_per_m": 0.4, "outer_atoms_move_out_from_slab_middle_A": {"Ba": -0.4}}, "structure": {"cell": {"a": 19.852, "b": 7.871, "c": 8.698, "beta": 97.5}, "sites": [["Ba", "4e", 0, 0.0736, 0.25], ["Ba", "8f", 0.0942, 0.3999, 0.9214], ["Ba", "8f", 0.2151, 0.075, 0.3171], ["Ag", "8f", 0.1094, 0.1981, 0.5802]], "relaxed_in": "r²SCAN", "starting_structure": "a calculated one from the Alexandria database", "slab": {"atoms": 28, "thickness_A": 14.6, "surface_cell": {"a": 8.7, "b": 10.68, "gamma": 97.0}}}, "ground_state": {"method": "r²SCAN", "program": "dft", "energy_above_hull_meV_per_atom": 4, "magnetic_order": "ferromagnetic", "kind_of_order_is_decided_in_this_method": false}, "notes_on_the_results": {"notes": ["Another cut of this face gives 0.43 J/m².", "The remaining notes are on the crystal's structure and ground state.", "The magnetic order is undecided, since the lowest states are too close to rank with confidence."]}, "run_times": {"this_property": ["The learned potential PET-OMat, first guess at the structure, which DFT may not use (14 atoms): 6 s on 4 vCPUs (Intel Xeon).", "The learned potential PET-OMat, screening and relaxations of candidate slabs, 3 runs (at most 96 atoms): from 35 s (1 face) to 3.5 min (14 faces) on 16 vCPUs, summing to 5.0 min.", "r²SCAN relaxation in a fixed cell, 5 runs (spin-polarised, cell with vacuum): from 5.0 min (28 atoms, 25 k-points, 5 steps) to 23 min (56 atoms, 15 k-points, 6 steps) on 16 vCPUs, summing to 60 min.", "r²SCAN single point, 9 runs (spin-polarised): from 1.8 min (14 atoms, 7×7×7 k-mesh) to 18 min (28 atoms, 42 k-points, cell with vacuum) on 16 vCPUs, summing to 56 min.", "Together these used 32 vCPU-hours.", "These runs were for 5 cuts of its faces together."]}}